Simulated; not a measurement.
{"material": "amorphous Sn₄₈Zn₃₇Ge₁₅ oxide", "nominal_atomic_percent": {"Ge": 5.7, "O": 61.98, "Sn": 18.25, "Zn": 14.07}, "how_its_cells_were_made": "The learned potential PET-MAD-S 1.6 cooled 6 melts of about 100 atoms (starting temperature 3200 to 3900 K) at 70 to 86 K/ps, with its pressure corrected to DFT's, to 45% of their starting temperature, and then to 300 K in a few ps. VASP, in r²SCAN+rVV10 without spin, then relaxed each glass's atoms and volume at 0 K. Springs kept the hot anions from pairing. So fast a quench leaves more disorder than a real glass has, and the composition may really crystallise or unmix.", "cell": "Number 4 of 6. One cell's values scatter about the glass's.", "atoms_in_the_cell": {"Ge": 6, "O": 62, "Sn": 18, "Zn": 14}, "structure": {"method": "A learned potential's quench, last relaxed in r²SCAN+rVV10 by our DFT code.", "cubic_cell_side_angstrom": 10.607, "positions_angstrom": {"Ge": [[6.94, 5.0, 10.47], [5.29, 5.5, 2.73], [9.27, 1.66, 6.93], [4.28, 0.2, 8.78], [7.2, 6.9, 5.27], [3.34, 0.24, 5.44]], "O": [[0.09, 4.55, 4.98], [8.66, 4.9, 10.4], [1.74, 0.68, 4.8], [2.77, 3.51, 0.92], [7.05, 0.41, 5.25], [0.76, 9.32, 6.63], [1.37, 6.57, 6.64], [3.26, 0.64, 2.06], [3.4, 9.1, 5.65], [6.98, 2.64, 3.81], [9.5, 4.6, 7.6], [8.66, 1.74, 1.74], [5.8, 0.56, 7.77], [4.95, 3.68, 6.45], [4.25, 6.47, 1.73], [8.94, 9.36, 0.64], [1.23, 5.52, 2.42], [3.22, 0.77, 7.1], [7.64, 2.53, 6.89], [6.88, 5.79, 6.82], [4.92, 0.27, 10.51], [4.07, 2.1, 9.05], [8.93, 7.44, 6.52], [9.68, 4.26, 2.22], [0.65, 5.08, 10.32], [2.59, 3.42, 5.55], [9.59, 7.2, 9.1], [7.09, 10.34, 2.57], [6.5, 6.55, 9.78], [1.85, 4.1, 8.21], [8.96, 10.53, 6.99], [0.78, 7.72, 0.99], [7.69, 8.84, 8.42], [0.01, 7.46, 4.24], [10.57, 10.1, 9.19], [0.73, 0.03, 0.97], [3.93, 6.11, 6.95], [0.48, 1.99, 7.01], [1.73, 7.85, 8.92], [9.51, 1.95, 5.09], [5.47, 2.43, 1.39], [4.58, 8.89, 8.68], [0.94, 2.29, 2.98], [6.16, 8.19, 6.15], [6.62, 4.96, 1.66], [2.54, 0.04, 9.4], [9.84, 10.27, 3.37], [9.28, 2.06, 8.74], [2.86, 6.63, 4.29], [3.91, 5.92, 9.53], [2.02, 8.95, 3.33], [3.19, 8.53, 0.81], [4.33, 4.18, 3.42], [0.24, 2.46, 10.6], [8.98, 6.89, 2.0], [6.25, 3.85, 9.36], [5.94, 8.59, 0.86], [8.25, 5.5, 4.65], [7.64, 8.15, 4.09], [7.61, 0.72, 10.03], [4.58, 1.15, 4.69], [5.66, 6.14, 4.35]], "Sn": [[0.83, 2.71, 5.0], [9.58, 0.77, 0.06], [7.01, 9.85, 6.81], [3.77, 1.93, 0.44], [1.61, 8.05, 5.26], [2.28, 6.05, 8.38], [2.35, 7.18, 2.31], [1.52, 9.19, 10.35], [9.82, 8.77, 7.8], [4.7, 7.55, 10.33], [9.98, 5.75, 3.52], [1.31, 0.22, 2.85], [8.57, 8.84, 2.54], [8.24, 0.99, 3.73], [0.91, 3.71, 1.46], [10.58, 3.64, 8.94], [3.81, 5.01, 5.22], [9.93, 6.48, 0.28]], "Zn": [[6.03, 2.11, 5.75], [4.58, 9.84, 1.59], [3.28, 2.87, 7.42], [7.83, 6.79, 8.21], [10.23, 5.91, 6.42], [4.43, 8.0, 6.94], [4.99, 2.31, 3.23], [1.35, 0.29, 7.74], [8.05, 4.3, 6.24], [6.98, 2.1, 8.79], [7.24, 9.34, 10.23], [6.75, 1.04, 1.13], [7.94, 3.54, 2.37], [5.38, 4.97, 7.92]]}}, "density": {"method": "The volume that VASP's r²SCAN+rVV10 gave after the learned potential's quench.", "known_error": "It was 4% from the measured density (root mean square) in 45 oxide glasses and dense films.", "g_per_cm3": 6.23}, "thermal_conductivity": {"method": "Calculated by the harmonic theory of Allen and Feldman, in r²SCAN+rVV10 without spin, by our plane-wave PAW DFT code. That relaxed the cell's atoms again at its volume, to 0.003 eV/Å, and found its force constants by perturbation theory, at 500 eV and Γ. They were interpolated to 4×4×4 wavevectors, with the long-ranged forces of the Born charges. A mode's diffusivity sums its couplings to the others by the heat flux, and we gave that sum's delta function a Gaussian's standard deviation of 1.1 meV, which is four spacings of the lower half of the modes. The modes have Bose–Einstein statistics, and the structure is frozen at every temperature. Anharmonicity, the long free paths of sound waves, any electrons' heat and a film's interfaces are left out.", "known_error": "It usually reads low, and it failed its check on films. For about 55 bulk oxide glasses at room temperature, it gave a median 0.8 of the measured value, and 0.65 to 1.1 for eight in ten. About a quarter of those were measured as diffusivities, which we multiplied by our own heat capacities. For 19 oxide and nitride films the median was 0.8 too, but that range was 0.5 to 1.6, and it predicted the changes between one laboratory's films no better than assuming none. In–Zn and In–Ga–Zn oxides read 0.45 to 0.75, and no oxide of Hf or Zr could be checked. Other temperatures are nearly unchecked, and the cold values can be much lower still, as Si₃N₄'s was at 100 K.", "at_300_k_w_per_m_k": 0.847, "along_x_y_and_z_at_300_k_w_per_m_k": [0.824, 0.865, 0.852], "by_temperature_w_per_m_k": {"100 K": 0.47, "150 K": 0.623, "200 K": 0.726, "250 K": 0.797, "300 K": 0.847, "400 K": 0.907, "500 K": 0.94, "600 K": 0.959}}, "dielectric_response": {"method": "Perturbation theory in r²SCAN+rVV10 by our DFT code, on a shifted 2×2×2 mesh, with the ions' part from the harmonic modes at Γ. One soft mode can dominate that part in a cell.", "known_error": "These weren't themselves checked against measurements. In 356 oxide cells both constants were a median 2% above those of a method in VASP, whose static constant erred by about 25% against measured oxides. That one was 1.6 to 1.8 times too high for five of nine films with much La or Zr, and only 0.4 to 0.6 of the four highest measured constants, those of Nb₂O₅, SrTa₂O₆, LaLuO₃ and a bismuth borate.", "electronic_dielectric_constant": 4.23, "static_dielectric_constant": 17.3, "mean_born_charges_e": {"Ge": 3.76, "O": -2.06, "Sn": 4.11, "Zn": 2.22}}, "run_times": ["r²SCAN+rVV10 relaxation, perturbation theory with a field and Allen–Feldman sums in our DFT code (100 atoms): 680 s on 16 vCPUs (AMD EPYC)."]}